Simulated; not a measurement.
{"formula": "KH", "space_group": "Fm-3m", "property": "phonon spectrum", "method": {"name": "harmonic phonons by finite displacements in r²SCAN", "program": "The DFT code for the forces and phonopy 4.13 for the interpolation, with our own scripts for the force constants and sums", "known_error": "In our tests of r²SCAN on insulators without moments, the highest optical frequency at Γ, without any longitudinal shift, was typically 1.3% from the measured one (91 crystals) and the entropy at 298 K 1.2% (62), with nine in ten within about 6 and 4%, but one soft polar mode was 30% too low."}, "notes": ["The force constants are from frozen waves at 16 distinct wavevectors, on a superlattice that is at least 24 Å across.", "The LO–TO splitting is from Born charges and ε∞ found by perturbation theory with r²SCAN.", "The optical frequencies at Γ are without the shift of the longitudinal modes.", "The sums over the modes are given whether or not the crystal survives to each temperature, and leave out anharmonicity and thermal expansion.", "An instability between the calculated wavevectors could be missed, as could a weak one to a uniform strain.", "The Debye temperature is that of a Debye spectrum with the same mean frequency, and can lie far from the usual one, which rests on the sound waves.", "The dispersion's lines are in the reciprocal axes of the conventional cell, and run from Γ up to the wave that doubles the primitive cell. A point with * is interpolated, which is least sure for the lowest branches, and can make a real mode imaginary. At ζ = 0 the longitudinal modes have their shift for that direction.", "The remaining notes are on the crystal's structure and ground state.", "The gap in r²SCAN is typically 20 to 30% too narrow, by our tests."], "caution": "The crystal's structure or ground state is in some doubt; see the notes after the results.", "structure": {"cell": {"a": 5.658}, "sites": [["K", "4a", 0, 0, 0], ["H", "4b", 0.5, 0.5, 0.5]], "relaxed_in": "r²SCAN", "starting_structure": "a measured one from the Crystallography Open Database"}, "values": {"has_imaginary_modes": false, "highest_frequency_cm-1": 798, "optical_frequencies_at_gamma_cm-1": [480, 480, 480], "highest_longitudinal_frequency_at_gamma_cm-1": 798, "frequencies_at_zone_boundary_cm-1": {"L": [85, 85, 150, 529, 529, 779], "X": [87, 87, 141, 546, 546, 668]}, "dispersion_cm-1": {"(ζ, 0, 0)": {"ζ = 0": [0, 0, 0, 480, 480, 798], "ζ = 1/4*": [37, 37, 66, 492, 492, 786], "ζ = 1/2*": [64, 64, 114, 518, 518, 745], "ζ = 3/4*": [81, 81, 137, 538, 538, 695], "ζ = 1": [87, 87, 141, 546, 546, 668]}, "(ζ, ζ, 0)": {"ζ = 0": [0, 0, 0, 480, 480, 798], "ζ = 1/4*": [54, 56, 84, 496, 506, 785], "ζ = 1/2*": [84, 101, 127, 526, 569, 739], "ζ = 3/4*": [89, 115, 131, 543, 636, 638], "ζ = 1": [87, 87, 141, 546, 546, 668]}, "(ζ, ζ, ζ)": {"ζ = 0": [0, 0, 0, 480, 480, 798], "ζ = 1/8*": [35, 35, 55, 487, 487, 795], "ζ = 1/4*": [63, 63, 103, 505, 505, 790], "ζ = 3/8*": [79, 79, 138, 522, 522, 782], "ζ = 1/2": [85, 85, 150, 529, 529, 779]}}, "density_of_states": {"bin_width_cm-1": 40, "percent_of_modes": [1, 9, 27, 14, 0, 0, 0, 0, 0, 0, 0, 0, 6, 19, 7, 2, 3, 4, 5, 4]}, "mean_frequency_cm-1": 352, "mean_frequency_by_element_cm-1": {"K": 102, "H": 602}, "debye_temperature_of_the_mean_frequency_K": 676, "widest_gap_cm-1": 330, "branch_groups": [{"branches": 3, "range_cm-1": [0, 150], "kinetic_energy_percent": {"K": 100}}, {"branches": 3, "range_cm-1": [480, 798], "kinetic_energy_percent": {"H": 100}}], "zero_point_energy_meV_per_atom": 65.5, "vibrational_free_energy_meV_per_atom": {"50 K": 65, "100 K": 62, "200 K": 47, "298 K": 25, "600 K": -79, "1000 K": -271}, "vibrational_entropy_J_per_K_mol_atoms": {"50 K": 3.4, "100 K": 9.5, "200 K": 18.3, "298 K": 25.1, "600 K": 39.8, "1000 K": 51.9}, "isochoric_heat_capacity_J_per_K_mol_atoms": {"50 K": 6.6, "100 K": 10.7, "200 K": 15.2, "298 K": 18.7, "600 K": 22.9, "1000 K": 24.1}, "isochoric_specific_heat_at_298_K_J_per_g_K": 0.931, "mean_on_site_force_constant_N_per_m": {"K": 28, "H": 22}, "rms_displacement_along_one_axis_at_298_K_Å": {"K": 0.159, "H": 0.202}, "rms_displacement_along_one_axis_at_0_K_Å": {"K": 0.068, "H": 0.171}}, "measured": ["Measured: heat capacity 38 J/(mol K) (298 K).", "Measured: heat capacity 37.91 J/(mol K), or 18.95 J/(K·mol of atoms) (B1, 298 K).", "Measured: heat capacity 18.95 J/(K·mol of atoms)."], "ground_state": {"method": "r²SCAN", "program": "dft", "energy_above_hull_meV_per_atom": 0, "magnetic_order": "none"}, "notes_on_the_results": {"notes": ["The zone's boundary is listed only where a wave doubles the cell. The softest mode there has 100% of its kinetic energy on K, and moves the atoms mostly across the wavevector. K moves furthest.", "The remaining notes are on the crystal's structure and ground state.", "Learned potentials relaxed some other structures of this formula and put them higher, and DFT didn't calculate them, so one may still be lower."]}, "run_times": {"this_property": ["r²SCAN single point, 28 runs: from 5 s (2 atoms, 6×6×6 k-mesh) to 13 s (12 atoms, 36 k-points) on 4 vCPUs (AMD EPYC), summing to 4.5 min.", "r²SCAN DFPT permittivity and Born charges with their ground state (2 atoms, 6×6×6 k-mesh, further k-points of its own for the field's response): 8 s on 4 vCPUs (AMD EPYC).", "phonopy, phonon spectrum and thermal properties from given force constants (2 atoms): 3 s on 4 vCPUs (AMD EPYC).", "phonopy, phonon density of states from given force constants (2 atoms): 8 s on 4 vCPUs (AMD EPYC).", "phonopy, phonon dispersion from given force constants (2 atoms): 2 s on 4 vCPUs (AMD EPYC).", "Together these used 19 vCPU-minutes."]}}